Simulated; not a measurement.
{"film": "amorphous In–Ga oxide (In:Ga = 1:2)", "defect": "one added H", "method": "Plane-wave PAW DFT in VASP 6.6.1, with the potentials In_d, Ga_d_GW, Zn, O and H, at 450 eV, in a periodic amorphous cell of about 72 metal atoms, made self-consistent at the one k-point (¼, ¼, ¼). Each run begins with a rough one in PBEsol, which in a charged cell gives a BRMIX warning, as it starts from neutral atoms. Every run is a single point at a structure that r²SCAN relaxed in our DFT code, in a cell that a learned potential had quenched. A defect's structure is a minimum from a search about one site. It needn't be the lowest there, nor its charge the stable one. The cell has one defect for about 100 O, and a uniform background cancels any charge. Its O are matched to the perfect film's by the least movement, which also names any vacant site, and a distance from the defect is from the nearest of that site and its H. r²SCAN and LAK are meta-GGAs, and HSE06 is a screened hybrid. A shift is a core electron's binding energy, as XPS sees it, less its element's mean in the perfect cell. An initial-state shift has no hole, and is that of the depth of r²SCAN's 1s level, for the metals too. A shift with the hole comes from the cost in total energy of taking an electron from one atom's O 1s, In 3d, Ga 2p or Zn 2p shell and out of the cell, while the valence electrons relax, without spin, and the atoms and the other core electrons are held. That cost less the 1s level's depth is set against its mean over eight O, or two atoms of that metal, drawn at random from the perfect cell, and the difference is added to the initial-state shift. A defect's cell is aligned with the perfect one on the levels of the half of the atoms that lie furthest from the defect. The atoms described are any hydroxyl's O, the nearest metal to any H on metal and, where electrons are trapped, the nearby metal or pair of metals whose spheres gain most s electrons in r²SCAN. Beside an H, those must also match the metals that hold the electrons in our DFT code. If that leaves no O or no metal, the most changed one is added, which is that within 4 Å whose 1s level the defect moves most, up or down. In, Ga and Zn count as bonded to O within 2.65, 2.35 and 2.5 Å, and to H within 2.45, 2.2 and 2.25, and H to O within 1.3.", "film's_making": "The film is modelled by 8 cubic, periodic and stoichiometric cells of 180 atoms, with no surface and no hydrogen of their own. A learned potential cooled each from a melt, at 10 K/ps from 1,900 to 700 K, at no pressure. r²SCAN relaxed the cells to zero pressure, though a cube keeps a shear stress of about 1 GPa, and aged them: it put a vacancy (neutral, and +2) or a proton at each O, or a hydride beside each metal atom, relaxed, undid that and relaxed again, and kept any form that was over 0.04 eV lower with no O–O or metal–metal bond. A wider search can still find lower ones. A sputtered or ALD film isn't made so, and its structure may differ.", "known_errors": "An initial-state shift can have the wrong sign beside a defect: in our first 450 or so defects, r²SCAN's hole added 0.4 to 1.0 eV at a hydroxyl, and took 0.3 to 1.0 eV from a metal with trapped electrons, 0.2 ± 0.1 from a hydride's metal and 0.1 ± 0.2 from an O beside a vacancy. Beside a charged defect that was alone, with no free carriers, the shifts would be roughly 0.2 eV higher for each positive charge and lower for each negative one, which can be 100% of them, and that isn't added. The few drawn atoms leave the zero of the shifts with a hole unsure by about 0.04 eV, or 8% of a shift of 0.5 eV. In five defects' cells, a cutoff of 600 eV or four k-points moved r²SCAN's shifts by at most 0.01 eV, or 2% of their mean size. Between gases, such shifts were within about 5% of those of PySCF with all electrons, though each metal had only two or three gases. No larger cell was tried, and no second code has repeated a film.", "lab_check": "Against hydroxyls' measured O 1s shifts in eight crystalline hydroxides and oxyhydroxides, r²SCAN's were 14% (0.16 eV) off on average, mostly too small, which passes our bar of 25%. LAK's and HSE06's were 12% off. In amorphous InGaZnO₄, ZnGa₂O₄ and ZnAl₂O₄, seven separations of O 1s from a metal's line, less the same in that metal's own oxide, were 92% (0.23 eV) off in r²SCAN, which misses that bar, though the sources themselves scatter by 0.1 to 0.3 eV. The shifts of metal–metal bonds in GaSe and InSe had the right sign and were 33% too small, but are too few for a test. No shift at a vacancy or a hydride was checked.", "series": "XPS shifts: added H atoms in amorphous In–Ga oxide (In:Ga = 1:2)", "cell": {"name": "cell 8, site 115", "atoms_with_no_defect": "In24 Ga48 O108", "side_Å": 13.18, "film's_density_g/cm³": 5.82}, "charge": "−1", "hydrogen_is": "a hydroxyl", "atoms_within_4_Å_of_the_defect_or_described_below,_by_their_numbers_in_this_cell,_xyz_in_Å": "H 180: 0.00 0.00 0.00; O 106: -0.24 -0.94 0.16; O 83: 0.96 1.78 -0.47; Ga 46: -0.24 -1.91 -1.54; O 126: -1.43 -0.52 -2.07; In 19: 0.42 -1.48 2.17; O 115: 2.17 -0.49 1.52; O 120: -2.80 0.56 0.42; Ga 28: -2.60 0.87 -1.48; O 150: -0.95 0.02 2.97; In 15: -2.65 -1.45 0.95; Ga 70: -0.12 3.00 -1.24; O 144: 1.41 -2.81 -1.14; In 3: 2.84 -1.83 0.01; O 101: -1.92 2.65 -1.00; Ga 63: 2.69 2.12 -0.81; O 85: -1.34 -2.58 2.17; O 151: 3.70 0.57 -0.83; O 155: 1.69 2.13 2.71; O 134: 1.70 -3.22 1.35; O 159: -1.25 -3.47 -1.26; Ga 43: -3.06 2.03 1.46; Ga 59: 2.93 0.79 2.53; In 12: -0.25 1.90 3.47; O 157: -1.58 2.96 2.16; Ga 27: -3.01 -3.28 -0.77", "about_this_form": ["This form is a minimum in r²SCAN, but not in HSE06. Relaxing it in HSE06 in our DFT code led to another structure, with a move of 0.7 Å. All values here, HSE06's included, are at r²SCAN's structure.", "Its H is bonded as at charge +1, and metals nearby trap the two further electrons. Except in Ga-rich films with no In, such forms nearly always lie over their site's form at +1 in HSE06, even with the Fermi level at the conduction edge.", "The film doesn't go back once this defect is undone, so its changes include a lasting rearrangement."], "atoms": [{"line": "O 1s of atom 106", "is": "a hydroxyl's O", "neighbours_(and_how_many_O_each_metal_has)": "Ga at 1.96 Å (5 O), In at 2.18 Å (6 O), In at 2.60 Å (4 O); H at 0.979 Å", "from_the_defect_Å": 0.98, "in_the_perfect_film": "Ga at 1.80 Å (4 O), Ga at 1.98 Å (5 O), In at 2.05 Å (5 O)", "moved_from_there_Å": 3.68, "initial-state_shift_in_r²SCAN_eV": 0.25, "of_which_the_change_from_the_perfect_film_eV": 0.48, "shift_with_the_hole_eV": {"r²SCAN": 0.75, "LAK": 0.84, "HSE06": 0.72}}, {"line": "In 3d of atom 15", "is": "a metal with a share of the trapped electrons", "neighbours": "O at 2.09, 2.12, 2.14 and 2.60 Å; nearest metal Ga at 2.54 Å", "from_the_defect_Å": 3.17, "in_the_perfect_film": "O at 2.03, 2.05, 2.08, 2.09 and 2.31 Å; nearest metal In at 3.02 Å", "moved_from_there_Å": 0.54, "s_electrons_gained_in_r²SCAN": 0.1, "initial-state_shift_in_r²SCAN_eV": 0.02, "of_which_the_change_from_the_perfect_film_eV": 0.16, "shift_with_the_hole_eV": {"r²SCAN": -0.38, "LAK": -0.4, "HSE06": -0.42}}, {"line": "Ga 2p of atom 27", "is": "a metal with a share of the trapped electrons", "neighbours": "O at 1.84, 1.84 and 1.99 Å; nearest metal In at 2.54 Å", "from_the_defect_Å": 4.52, "in_the_perfect_film": "O at 1.80, 1.80, 1.83 and 1.93 Å; nearest metal Ga at 2.81 Å", "moved_from_there_Å": 0.14, "s_electrons_gained_in_r²SCAN": 0.1, "initial-state_shift_in_r²SCAN_eV": 0.0, "of_which_the_change_from_the_perfect_film_eV": 0.12, "shift_with_the_hole_eV": {"r²SCAN": -0.5, "LAK": -0.53, "HSE06": -0.52}}], "other_atoms_within_4_Å": {"columns": "the atom (and its neighbours), its distance from the defect in Å, its initial-state shift in r²SCAN, and the change in that from the perfect film, in eV", "rows": ["O 83 (Ga2) 2.08 -0.64 0.33", "Ga 46 (5 O, was 4 O) 2.47 -0.37 0.08", "O 126 (InGa2) 2.57 -0.43 -0.28", "In 19 (6 O) 2.66 -0.59 -0.56", "O 115 (In2Ga) 2.69 -0.43 0.18", "O 120 (InGa2) 2.89 -0.14 -0.08", "Ga 28 (5 O) 3.12 -0.39 0.06", "O 150 (In3, was In4) 3.12 -0.24 -0.61", "Ga 70 (4 O) 3.25 -0.48 0.12", "O 144 (InGa2, was In2Ga) 3.35 -0.53 -0.02", "In 3 (5 O, was 6 O) 3.38 0.09 0.28", "O 101 (Ga3) 3.42 -0.11 0.07", "Ga 63 (4 O) 3.52 -0.04 0.15", "O 85 (In3) 3.63 -0.48 -0.67", "O 151 (Ga3, was InGa3) 3.83 0.32 0.06", "O 155 (In2Ga) 3.84 -0.20 -0.01", "O 134 (In2Ga2) 3.88 -0.46 -0.61", "O 159 (InGa2) 3.89 -0.53 -0.30", "Ga 43 (4 O) 3.95 -0.05 -0.02", "Ga 59 (4 O) 3.95 -0.20 0.16", "In 12 (5 O) 3.96 0.01 -0.38", "O 157 (InGa2) 3.99 0.20 -0.09"]}, "initial-state_shifts_in_r²SCAN_of_the_cell's_107_O_other_than_a_hydroxyl's": {"mean_change_from_the_perfect_film_of_the_13_within_4_Å_eV": -0.16, "greatest_eV": {"here": 1.07, "at_the_same_sites_in_the_perfect_film": 0.97}, "number_over_+0.8_eV": {"here": 3, "at_the_same_sites_in_the_perfect_film": 3}}, "rough_addition_to_the_shifts_beside_the_defect_if_it_were_alone,_with_no_background_or_free_carriers,_as_a_point_charge_in_the_film's_calculated_static_permittivity_eV": -0.2, "mean_seconds_for_one_hole_on_16_vCPUs,_with_the_last_two_starting_from_r²SCAN's_orbitals": {"the start in PBEsol": 277, "r²SCAN": 427, "LAK": 550, "HSE06": 3050}, "run_times": ["r²SCAN ground state, with core levels and field gradients, in VASP, 2 runs (180 to 181 atoms): 852 to 1,250 s each on 16 vCPUs (AMD EPYC, Intel Xeon).", "single points with a core hole in r²SCAN, then LAK, then HSE06, in VASP, 3 runs (181 atoms): 3,773 to 5,093 s each on 16 vCPUs (AMD EPYC, Intel Xeon).", "LAK ground state, with core levels and field gradients, in VASP (181 atoms): 1,018 s on 16 vCPUs (AMD EPYC).", "HSE06 ground state, with core levels and field gradients, in VASP (181 atoms): 3,263 s on 16 vCPUs (AMD EPYC)."]}